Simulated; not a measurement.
{"formula": "MnO(PO4)", "space_group": "C2/c", "property": "electric field gradients and quadrupole couplings", "method": {"name": "r²SCAN+U (U = 1.7 eV on Mn)", "program": "dft", "known_error": "In our tests on 74 crystals, none a known magnet or with a U, 83 quadrupole couplings lay typically 10% from the measured ones, but small ones can be far off, and in four salts with nearly degenerate d orbitals Fe's Mössbauer splittings were mostly 1.6 to 3 times too large."}, "notes": ["The gradients are for atoms at rest. Vzz is the tensor's principal value of largest size. A coupling is the size of eQVzz/h, for the isotope's tabulated quadrupole moment Q (Stone, IAEA, INDC(NDS)-0833, 2021). A site's number counts its element's sites in the structure's order.", "The remaining notes are on the crystal's structure and ground state.", "A non-collinear magnetic order, of which none was calculated, may be lower.", "In our tests on oxides, the gap in r²SCAN with a U missed measured ones by 0.5 eV on average, and was about as often too wide as too narrow.", "r²SCAN+U can choose the wrong magnetic order, or give one to a crystal that really has none."], "caution": "Some of these results are doubtful; see the notes after them.", "values": {"sites": {"Mn": {"Vzz_1e21_V_per_m2": 2.78, "asymmetry": 0.28, "Vzz_axis": "towards a neighbouring O", "isotope": "55Mn", "quadrupole_coupling_size_MHz": 22.2, "highest_NQR_line_MHz": 6.55}, "P": {"Vzz_1e21_V_per_m2": 0.43, "asymmetry": 0.09}, "O1": {"Vzz_1e21_V_per_m2": 19.8, "asymmetry": 0.82, "isotope": "17O", "quadrupole_coupling_size_MHz": 12.3, "highest_NQR_line_MHz": 3.35}, "O2": {"Vzz_1e21_V_per_m2": 11.4, "asymmetry": 0.29, "isotope": "17O", "quadrupole_coupling_size_MHz": 7.08, "highest_NQR_line_MHz": 2.09}, "O3": {"Vzz_1e21_V_per_m2": 11.2, "asymmetry": 0.37, "isotope": "17O", "quadrupole_coupling_size_MHz": 6.96, "highest_NQR_line_MHz": 2.04}}}, "structure": {"cell": {"a": 7.088, "b": 7.048, "c": 7.063, "beta": 119.26}, "sites": [["Mn", "4c", 0.25, 0.25, 0], ["P", "4e", 0, 0.1249, 0.25], ["O", "4e", 0, 0.6621, 0.25], ["O", "8f", 0.1052, 0.2627, 0.1598], ["O", "8f", 0.1717, 0.0041, 0.4333]], "relaxed_in": "r²SCAN+U (U = 1.7 eV on Mn)", "starting_structure": "a calculated one from the Open Quantum Materials Database"}, "ground_state": {"method": "r²SCAN+U", "program": "dft", "energy_above_hull_meV_per_atom": 165, "magnetic_order": "antiferromagnetic"}, "notes_on_the_results": {"notes": ["By Löwdin's projections, Mn's d orbitals hold 4.90 electrons, and dxy + dx²−y² − (dxz + dyz)/2 − dz² is +0.03, with z along the axis of Vzz. These counts move charge from anions to cations, so they compare only between sites with like neighbours, and to about 0.03 electron. A positive imbalance makes Vzz more positive, but uneven p orbitals, which aren't counted, often outweigh it.", "The gradients are those of the magnetic state, whose order, uneven filling of the orbitals or slight distortion can give a site a gradient or an asymmetry that the structure's symmetry forbids. Where it makes a site's atoms differ, the largest is given. Vzz runs from +2.68 to +2.78 at Mn. An NQR line leaves out the hyperfine field of that order, which would split it.", "Where the asymmetry is near 1, Vzz's sign and axis say little.", "The remaining notes are on the crystal's structure and ground state.", "In its magnetic order, a distortion shifts atoms by up to 0.01 Å, which is averaged out in the structure that is given."]}, "run_times": {"this_property": ["r²SCAN+U single point with electric field gradients (28 atoms, 144 k-points, spin-polarised): 91 s on 16 vCPUs (AMD EPYC).", "r²SCAN+U single point (28 atoms, 144 k-points, spin-polarised): 94 s on 16 vCPUs (AMD EPYC).", "Together these used 49 vCPU-minutes."]}}